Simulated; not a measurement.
{"formula": "Nb2C", "space_group": "P-31m", "property": "surface energy and work function", "of": {"face": "(1 0 -1 0)", "terminations": ["Nb2C, with Nb2C at 1.54 Å beneath it as cut", "Nb2C, with Nb2C at 1.58 Å beneath it as cut"]}, "method": {"name": "r²SCAN on a slab", "program": "dft", "known_error": "In our r²SCAN tests, work functions were 0.2 eV too low on average and up to 0.7 (37 faces of 16 crystals), and five elements' mean surface energies within 21% of measurement; compounds' are untested."}, "notes": ["The surface stress is rough: in our test on one face of a metal, it went from 0.8 to 1.9 N/m with the mesh and the thickness.", "The cut breaks 44.6 Nb–Nb (3.07 to 3.18 Å) and 14.9 Nb–C (2.19 to 2.21 Å) bonds per nm², for the two new faces together.", "The slab's two sides differ, so its energy and stress are their means, and any pair of numbers is in the order of the terminations.", "The slab is bare and stoichiometric. A learned potential (PET-OMat) chose its cut and starting positions, from which r²SCAN relaxed it, with its middle held. A reconstruction may have been missed, and no other thickness was tried."], "caution": "The crystal's structure or ground state is in some doubt; see the notes after the results.", "values": {"mean_surface_energy_J_per_m2": 3.1, "work_function_eV": [3.27, 3.52], "mean_tensile_surface_stress_averaged_over_directions_N_per_m": 0.5, "outer_atoms_move_out_from_slab_middle_A": [{"C": -0.14, "Nb": -0.08}, {"Nb": -0.16, "C": -0.07}]}, "structure": {"cell": {"a": 5.431, "c": 4.949}, "sites": [["Nb", "6k", 0.3376, 0, 0.2491], ["C", "1a", 0, 0, 0], ["C", "2d", "1/3", "2/3", 0.5]], "relaxed_in": "r²SCAN", "starting_structure": "a calculated one from the Materials Cloud three-dimensional crystals database, as copied in the data set Massive Atomic Diversity", "slab": {"atoms": 27, "thickness_A": 14.1, "surface_cell": {"a": 4.95, "b": 5.43, "gamma": 90.0}}}, "ground_state": {"method": "r²SCAN", "program": "dft", "energy_above_hull_meV_per_atom": 21, "magnetic_order": "none"}, "notes_on_the_results": {"notes": ["Another cut of this face gives 3.1 J/m².", "The remaining notes are on the crystal's structure and ground state.", "The crystal lies 21 meV per atom above another structure of this formula, one from the Materials Project in space group Pnma."]}, "run_times": {"this_property": ["The learned potential PET-OMat, first guess at the structure, which DFT may not use (9 atoms): 12 s on 4 vCPUs (AMD EPYC).", "The learned potential PET-OMat, screening and relaxations of candidate slabs, 3 runs (at most 112 atoms): from 39 s (1 face) to 5.3 min (12 faces) on 16 vCPUs, summing to 7.3 min.", "r²SCAN relaxation in a fixed cell, 5 runs (cell with vacuum): from 22 s (27 atoms, 49 k-points, 5 steps) to 95 s (54 atoms, 28 k-points, 6 steps) on 16 vCPUs (AMD EPYC), summing to 4.8 min.", "r²SCAN single point, 9 runs: from 20 s (27 atoms, 100 k-points, cell with vacuum) to 91 s (54 atoms, 60 k-points, cell with vacuum) on 16 vCPUs, summing to 6.9 min.", "r²SCAN single point (9 atoms, 1,400 k-points): 22 s on 4 vCPUs (AMD EPYC).", "Together these used 5.1 vCPU-hours.", "These runs were for 5 cuts of its faces together."]}}